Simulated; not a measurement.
{"formula": "Rb3TaPo3Se", "space_group": "R3m", "property": "refractive index and optical absorption", "method": {"name": "r²SCAN with spin–orbit coupling, by independent particles, with the shift that would give HSE06's gap without the coupling, and without excitons, local fields or phonons", "program": "dft", "known_error": "In our tests it missed 15 measured gaps of compounds of Tl, Pb or Bi by 0.4 eV on average, mostly too low, and eight refractive indices were 4% too high."}, "notes": ["Each transition is smeared by 0.1 eV, which limits how well an onset is placed.", "The remaining notes are on the crystal's structure and ground state.", "One compound that might be among its lowest competing phases, Ta₂₁Po₁₃ (structure by analogy, space group P6mm, with 136 atoms in its primitive cell), went uncalculated, so the energy above the hull may be too low.", "Nearly all the compounds of Po from which the hull is built are copies of like elements' compounds, so a missing competing phase is likelier than usual.", "Without spin–orbit coupling, the gap in r²SCAN+rVV10 of a compound of Pb, Bi or Po can be far wider than the real one, as it is in PbTe and Bi₂Te₃.", "With spin–orbit coupling a gap in r²SCAN+rVV10 is usually too narrow, so it needn't be nearer the real one than the gap without."], "structure": {"cell": {"a": 12.504, "c": 7.454}, "sites": [["Rb", "9b", 0.1523, 0.8477, 0], ["Ta", "3a", 0, 0, 0.6257], ["Po", "9b", 0.1196, 0.8804, 0.5114], ["Se", "3a", 0, 0, 0.9426]], "relaxed_in": "r²SCAN+rVV10", "starting_structure": "a guess, made by putting other elements into another crystal's structure, with its cell estimated from like compounds, by learned potentials and a fit to DFT's volumes"}, "values": {"refractive_index_at_long_wavelengths": 2.4, "electronic_permittivity": 5.75, "refractive_index_at_589_nm": 2.76, "refractive_index_at_589_nm_by_polarisation": {"across c": 2.85, "along c": 2.59}, "birefringence_at_long_wavelengths": 0.181, "birefringence_at_589_nm": 0.265, "abbe_number": null, "onset_of_direct_absorption_at_1_per_μm_eV": 1.44, "onset_above_band_gap_eV": 0.02, "onset_of_direct_absorption_at_10_per_μm_eV": 2.04, "direct_absorption_at_589_nm_per_μm": 12, "efficiency_of_an_ideal_solar_cell_0.5_μm_thick_by_direct_absorption_percent": 31.7}, "ground_state": {"method": "r²SCAN+rVV10", "program": "dft", "energy_above_hull_meV_per_atom": 25, "magnetic_order": "none"}, "notes_on_the_results": {"notes": ["Every transition is moved up by 0.36 eV, which without the coupling would make the least direct gap 1.80 eV, as in HSE06. The coupling narrows r²SCAN's least direct gap by 0.38 eV, to 1.06 eV, which the shift makes 1.42 eV. It narrows r²SCAN's band gap by 0.38 eV, and the same change turns the 1.80 eV in HSE06 into 1.42 eV.", "Some polarisation reaches 1 per μm at 1.42 eV, and at 1.72 eV all of them do, a spread of 0.30 eV. By axis, it is first reached at 1.42 eV across c and 1.72 eV along c.", "Up to 8 eV, the mean ε₂, smoothed by 0.1 eV, has peaks of 6.5 at 3.3 eV, 4.7 at 4.1 eV, 5.1 at 5.9 eV and 5.9 at 6.7 eV.", "Light of 589 nm lies above the direct gap, so the index there is the real part of a complex one, which we haven't tested and which can change fast with the wavelength. The mean index doesn't rise from 656 nm to 486, where it is 2.80 and 2.67, so it has no Abbe number.", "Sunlight (AM1.5G) offers 32.1 mA/cm² above the band gap of 1.42 eV, of which a film 500 nm thick on a mirror, with no reflection at its front, absorbs 30.7. With only the radiative loss of a perfect absorber with that gap, a film's efficiency would be 31.7%.", "Without the coupling, by the same functional and shift, absorption would reach 1 per μm at 1.83 eV, which is 0.03 eV above its band gap of 1.80 eV; the spread between polarisations would be 0.37 eV; at 589 nm the absorption would be 3.8 per μm and the index 2.87; a film's efficiency would be 25.6%."]}, "run_times": {"this_property": ["r²SCAN single point, 2 runs (8 atoms): 6 s (3×3×3 k-mesh) and 21 s (5×5×5 k-mesh) on 4 vCPUs.", "r²SCAN single point with band energies, 3 runs (8 atoms, 3×3×3 k-mesh): from 28 s (bands at 10 k-points) to 67 s (bands at 45 k-points) on 4 vCPUs (Intel Xeon), summing to 2.1 min.", "HSE06 single point with band energies (8 atoms, 54 k-points, bands at 2 k-points): 57 s on 16 vCPUs (AMD EPYC).", "r²SCAN+SOC single point with band energies (8 atoms, 3×3×3 k-mesh, with a search for the band edges over many further k-points): 81 s on 16 vCPUs (AMD EPYC).", "r²SCAN+SOC single point with independent-particle optics (8 atoms, 54 k-points, 3,456-point k-mesh for the optics, 122 empty bands): 59 min on 32 vCPUs (Intel Xeon).", "r²SCAN single point with independent-particle optics (8 atoms, 54 k-points, 3,456-point k-mesh for the optics, 61 empty bands): 12 min on 16 vCPUs (Intel Xeon).", "r²SCAN single point with independent-particle optics (8 atoms, 4×4×4 k-mesh, 61 empty bands, k·p interpolation between the k-points): 20 min on 4 vCPUs (Intel Xeon).", "Together these used 37 vCPU-hours."]}}